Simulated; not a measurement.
{"material": "amorphous Sc₀.₈Si₀.₂O₁.₆ on GaN", "family": "amorphous insulators on GaN and silicon carbide", "design": {"channel": "GaN", "host": "Sc", "guest": "Si", "share": 0.2, "nitrogen": 0}, "what": "one periodic stack of amorphous Sc₀.₈Si₀.₂O₁.₆ and GaN(0001), with two interfaces", "formula": "Ga120Sc36H18N120O81Si9", "method": "Quenched from the melt with the learned potential PET-MAD, and partly relaxed in r²SCAN with the channel's inner planes held. The barriers use this stack's line-up, HSE06 edges for the channel, and dielectric-dependent PBE0 edges for the vibrating glass. The channel is two mirrored halves, whose backs are capped with hydrogen and face each other across a gap.", "check_against_measurements": {"summary": "Barriers for holes were compared with 18 photoemission values from three groups, mostly of simple oxides on GaN. A change of insulator within one group's values was 0.63 eV off, against 1.03 eV for predicting no change, but among the metal oxides alone it was hardly better than predicting no change. Barriers for electrons failed the same check (1.6 eV off, no better than no change), and oxynitrides, the interface's own dipole and the other properties are unchecked.", "properties": {"barrier for holes": {"bar": "missed, with an error in a change of 0.63 eV, where 0.5 was allowed and predicting no change gives 1.03", "least_change_taken_as_resolved": "0.65 eV"}}, "failed": {"barrier for electrons": "an error in a change of 1.63 eV, against a bar of 0.50 and 1.60 for predicting no change"}}, "known_limit": "Against 12 measured cases on GaN and SiC, ten of this method's conduction edges were within about 0.8 eV, as often high as low. MgO's was about 3 eV too low, and that of an oxide of Al and Ti 1.5 eV too high. So a change in the barrier for electrons between insulators was no better than predicting none.", "caveats": ["By our own rule, a cell is partly crystallised if its cations' strongest Bragg peak is over half a perfect crystal's. Glassy ones have 0.15 to 0.4 of it, and some lie between.", "The hybrid's gaps of these glasses can miss those of real films by about 2 eV either way. Silica's is 9.9 eV against a measured 8.9 (Afanas'ev and Stesmans, 2000), and MgO's barriers on GaN are 2.3 eV for holes and 0.1 for electrons, against a measured 1.2 and 2.8 (Supardan and colleagues, 2019)."], "quench_ps": 14.1, "partly_crystallised": false, "strongest_bragg_peak_of_the_cations": 0.266, "barriers_ev": {"electrons": 2.245, "holes": 1.086}, "r2scan_gap_at_one_k_point_ev": 2.125, "largest_force_left_ev_angstrom": 0.254, "structure_from_learned_potential": {"lattice_angstrom": [[9.567, 5.524, 0.0], [-9.567, 5.524, 0.0], [0.0, 0.0, 46.612]], "sites_fractional": [["Ga", 0.9989, 0.4957, 0.6038], ["Ga", 0.1674, 0.8316, 0.6014], ["Ga", 0.0032, 0.9977, 0.6021], ["Ga", 0.1634, 0.3289, 0.6015], ["Ga", 0.3344, 0.6607, 0.601], ["Ga", 0.3311, 0.163, 0.6012], ["Ga", 0.4982, 0.4956, 0.6017], ["Ga", 0.6703, 0.8391, 0.6036], ["Ga", 0.5015, 0.0031, 0.599], ["Ga", 0.6683, 0.3314, 0.6023], ["Ga", 0.8324, 0.6649, 0.6031], ["Ga", 0.8335, 0.1695, 0.6001], ["N", 0.1666, 0.6639, 0.5893], ["N", 0.3315, 0.9982, 0.5869], ["N", 0.1668, 0.1651, 0.5877], ["N", 0.3326, 0.495, 0.5876], ["N", 0.5017, 0.8322, 0.5884], ["N", 0.4999, 0.3297, 0.5887], ["N", 0.6654, 0.668, 0.5897], ["N", 0.8369, 0.0009, 0.589], ["N", 0.6669, 0.1683, 0.5864], ["N", 0.8333, 0.4991, 0.5887], ["N", 0.9988, 0.828, 0.5882], ["N", 0.0014, 0.3346, 0.5872], ["Ga", 0.166, 0.6659, 0.5467], ["Ga", 0.3327, 0.9998, 0.5456], ["Ga", 0.1666, 0.1666, 0.5461], ["Ga", 0.3331, 0.499, 0.546], ["Ga", 0.5007, 0.8328, 0.5463], ["Ga", 0.5002, 0.3326, 0.5464], ["Ga", 0.6668, 0.6672, 0.547], ["Ga", 0.8338, 0.9998, 0.5466], ["Ga", 0.667, 0.1677, 0.5453], ["Ga", 0.8336, 0.5, 0.5468], ["Ga", 0.9996, 0.8322, 0.5464], ["Ga", 0.0005, 0.3342, 0.546], ["N", 0.0, 0.5, 0.5325], ["N", 0.1667, 0.8333, 0.5325], ["N", 0.0, 0.0, 0.5325], ["N", 0.1667, 0.3333, 0.5325], ["N", 0.3333, 0.6667, 0.5325], ["N", 0.3333, 0.1667, 0.5325], ["N", 0.5, 0.5, 0.5325], ["N", 0.6667, 0.8333, 0.5325], ["N", 0.5, 0.0, 0.5325], ["N", 0.6667, 0.3333, 0.5325], ["N", 0.8333, 0.6667, 0.5325], ["N", 0.8333, 0.1667, 0.5325], ["Ga", 0.0, 0.5, 0.4905], ["Ga", 0.1667, 0.8333, 0.4905], ["Ga", 0.0, 0.0, 0.4905], ["Ga", 0.1667, 0.3333, 0.4905], ["Ga", 0.3333, 0.6667, 0.4905], ["Ga", 0.3333, 0.1667, 0.4905], ["Ga", 0.5, 0.5, 0.4905], ["Ga", 0.6667, 0.8333, 0.4905], ["Ga", 0.5, 0.0, 0.4905], ["Ga", 0.6667, 0.3333, 0.4905], ["Ga", 0.8333, 0.6667, 0.4905], ["Ga", 0.8333, 0.1667, 0.4905], ["N", 0.1667, 0.6667, 0.4768], ["N", 0.3333, 1.0, 0.4768], ["N", 0.1667, 0.1667, 0.4768], ["N", 0.3333, 0.5, 0.4768], ["N", 0.5, 0.8333, 0.4768], ["N", 0.5, 0.3333, 0.4768], ["N", 0.6667, 0.6667, 0.4768], ["N", 0.8333, 1.0, 0.4768], ["N", 0.6667, 0.1667, 0.4768], ["N", 0.8333, 0.5, 0.4768], ["N", 0.0, 0.8333, 0.4768], ["N", 1.0, 0.3333, 0.4768], ["Ga", 0.1667, 0.6667, 0.4348], ["Ga", 0.3333, 1.0, 0.4348], ["Ga", 0.1667, 0.1667, 0.4348], ["Ga", 0.3333, 0.5, 0.4348], ["Ga", 0.5, 0.8333, 0.4348], ["Ga", 0.5, 0.3333, 0.4348], ["Ga", 0.6667, 0.6667, 0.4348], ["Ga", 0.8333, 1.0, 0.4348], ["Ga", 0.6667, 0.1667, 0.4348], ["Ga", 0.8333, 0.5, 0.4348], ["Ga", 0.0, 0.8333, 0.4348], ["Ga", 1.0, 0.3333, 0.4348], ["N", 0.0, 0.5, 0.421], ["N", 0.1667, 0.8333, 0.421], ["N", 0.0, 0.0, 0.421], ["N", 0.1667, 0.3333, 0.421], ["N", 0.3333, 0.6667, 0.421], ["N", 0.3333, 0.1667, 0.421], ["N", 0.5, 0.5, 0.421], ["N", 0.6667, 0.8333, 0.421], ["N", 0.5, 0.0, 0.421], ["N", 0.6667, 0.3333, 0.421], ["N", 0.8333, 0.6667, 0.421], ["N", 0.8333, 0.1667, 0.421], ["Ga", 0.0, 0.5, 0.3791], ["Ga", 0.1667, 0.8333, 0.3791], ["Ga", 0.0, 0.0, 0.3791], ["Ga", 0.1667, 0.3333, 0.3791], ["Ga", 0.3333, 0.6667, 0.3791], ["Ga", 0.3333, 0.1667, 0.3791], ["Ga", 0.5, 0.5, 0.3791], ["Ga", 0.6667, 0.8333, 0.3791], ["Ga", 0.5, 0.0, 0.3791], ["Ga", 0.6667, 0.3333, 0.3791], ["Ga", 0.8333, 0.6667, 0.3791], ["Ga", 0.8333, 0.1667, 0.3791], ["N", 0.1667, 0.6667, 0.3653], ["N", 0.3333, 1.0, 0.3653], ["N", 0.1667, 0.1667, 0.3653], ["N", 0.3333, 0.5, 0.3653], ["N", 0.5, 0.8333, 0.3653], ["N", 0.5, 0.3333, 0.3653], ["N", 0.6667, 0.6667, 0.3653], ["N", 0.8333, 1.0, 0.3653], ["N", 0.6667, 0.1667, 0.3653], ["N", 0.8333, 0.5, 0.3653], ["N", 0.0, 0.8333, 0.3653], ["N", 1.0, 0.3333, 0.3653], ["H", 0.3333, 1.0, 0.3434], ["H", 0.1667, 0.1667, 0.3434], ["H", 0.3333, 0.5, 0.3434], ["H", 0.5, 0.8333, 0.3434], ["H", 0.6667, 0.6667, 0.3434], ["H", 0.6667, 0.1667, 0.3434], ["H", 0.8333, 0.5, 0.3434], ["H", 0.0, 0.8333, 0.3434], ["H", 1.0, 0.3333, 0.3434], ["Ga", 0.0046, 0.5012, 0.0027], ["Ga", 0.1634, 0.8312, 0.9988], ["Ga", 0.9964, 0.997, 0.9958], ["Ga", 0.1666, 0.3319, 0.0071], ["Ga", 0.3326, 0.6695, 0.9998], ["Ga", 0.3368, 0.1684, 0.9984], ["Ga", 0.5042, 0.4983, 0.9982], ["Ga", 0.6605, 0.8307, 0.0019], ["Ga", 0.499, 0.0002, 0.0001], ["Ga", 0.6744, 0.3333, 0.0025], ["Ga", 0.8326, 0.6669, 0.9982], ["Ga", 0.8323, 0.1594, 0.0034], ["N", 0.167, 0.6668, 0.0149], ["N", 0.3307, 0.0002, 0.0127], ["N", 0.1655, 0.1631, 0.0123], ["N", 0.3361, 0.5004, 0.0124], ["N", 0.4955, 0.8339, 0.0151], ["N", 0.5048, 0.3332, 0.0134], ["N", 0.6649, 0.6636, 0.0137], ["N", 0.8333, 0.9941, 0.014], ["N", 0.6666, 0.1637, 0.0151], ["N", 0.8379, 0.5039, 0.0141], ["N", 0.997, 0.8342, 0.0124], ["N", 0.0004, 0.3317, 0.0159], ["Ga", 0.1673, 0.6676, 0.0561], ["Ga", 0.3328, 0.9996, 0.0549], ["Ga", 0.166, 0.1633, 0.0556], ["Ga", 0.3361, 0.5024, 0.0559], ["Ga", 0.4995, 0.8339, 0.0562], ["Ga", 0.5003, 0.3334, 0.0554], ["Ga", 0.6669, 0.6659, 0.0553], ["Ga", 0.8341, 0.9983, 0.0557], ["Ga", 0.6658, 0.1657, 0.0565], ["Ga", 0.834, 0.5017, 0.056], ["Ga", 0.9993, 0.8334, 0.0545], ["Ga", 0.9991, 0.3335, 0.0575], ["N", 0.0, 0.5, 0.0694], ["N", 0.1667, 0.8333, 0.0694], ["N", 0.0, 0.0, 0.0694], ["N", 0.1667, 0.3333, 0.0694], ["N", 0.3333, 0.6667, 0.0694], ["N", 0.3333, 0.1667, 0.0694], ["N", 0.5, 0.5, 0.0694], ["N", 0.6667, 0.8333, 0.0694], ["N", 0.5, 0.0, 0.0694], ["N", 0.6667, 0.3333, 0.0694], ["N", 0.8333, 0.6667, 0.0694], ["N", 0.8333, 0.1667, 0.0694], ["Ga", 0.0, 0.5, 0.1114], ["Ga", 0.1667, 0.8333, 0.1114], ["Ga", 0.0, 0.0, 0.1114], ["Ga", 0.1667, 0.3333, 0.1114], ["Ga", 0.3333, 0.6667, 0.1114], ["Ga", 0.3333, 0.1667, 0.1114], ["Ga", 0.5, 0.5, 0.1114], ["Ga", 0.6667, 0.8333, 0.1114], ["Ga", 0.5, 0.0, 0.1114], ["Ga", 0.6667, 0.3333, 0.1114], ["Ga", 0.8333, 0.6667, 0.1114], ["Ga", 0.8333, 0.1667, 0.1114], ["N", 0.1667, 0.6667, 0.1252], ["N", 0.3333, 1.0, 0.1252], ["N", 0.1667, 0.1667, 0.1252], ["N", 0.3333, 0.5, 0.1252], ["N", 0.5, 0.8333, 0.1252], ["N", 0.5, 0.3333, 0.1252], ["N", 0.6667, 0.6667, 0.1252], ["N", 0.8333, 1.0, 0.1252], ["N", 0.6667, 0.1667, 0.1252], ["N", 0.8333, 0.5, 0.1252], ["N", 0.0, 0.8333, 0.1252], ["N", 1.0, 0.3333, 0.1252], ["Ga", 0.1667, 0.6667, 0.1672], ["Ga", 0.3333, 1.0, 0.1672], ["Ga", 0.1667, 0.1667, 0.1672], ["Ga", 0.3333, 0.5, 0.1672], ["Ga", 0.5, 0.8333, 0.1672], ["Ga", 0.5, 0.3333, 0.1672], ["Ga", 0.6667, 0.6667, 0.1672], ["Ga", 0.8333, 1.0, 0.1672], ["Ga", 0.6667, 0.1667, 0.1672], ["Ga", 0.8333, 0.5, 0.1672], ["Ga", 0.0, 0.8333, 0.1672], ["Ga", 1.0, 0.3333, 0.1672], ["N", 0.0, 0.5, 0.1809], ["N", 0.1667, 0.8333, 0.1809], ["N", 0.0, 0.0, 0.1809], ["N", 0.1667, 0.3333, 0.1809], ["N", 0.3333, 0.6667, 0.1809], ["N", 0.3333, 0.1667, 0.1809], ["N", 0.5, 0.5, 0.1809], ["N", 0.6667, 0.8333, 0.1809], ["N", 0.5, 0.0, 0.1809], ["N", 0.6667, 0.3333, 0.1809], ["N", 0.8333, 0.6667, 0.1809], ["N", 0.8333, 0.1667, 0.1809], ["Ga", 0.0, 0.5, 0.2229], ["Ga", 0.1667, 0.8333, 0.2229], ["Ga", 0.0, 0.0, 0.2229], ["Ga", 0.1667, 0.3333, 0.2229], ["Ga", 0.3333, 0.6667, 0.2229], ["Ga", 0.3333, 0.1667, 0.2229], ["Ga", 0.5, 0.5, 0.2229], ["Ga", 0.6667, 0.8333, 0.2229], ["Ga", 0.5, 0.0, 0.2229], ["Ga", 0.6667, 0.3333, 0.2229], ["Ga", 0.8333, 0.6667, 0.2229], ["Ga", 0.8333, 0.1667, 0.2229], ["N", 0.1667, 0.6667, 0.2366], ["N", 0.3333, 1.0, 0.2366], ["N", 0.1667, 0.1667, 0.2366], ["N", 0.3333, 0.5, 0.2366], ["N", 0.5, 0.8333, 0.2366], ["N", 0.5, 0.3333, 0.2366], ["N", 0.6667, 0.6667, 0.2366], ["N", 0.8333, 1.0, 0.2366], ["N", 0.6667, 0.1667, 0.2366], ["N", 0.8333, 0.5, 0.2366], ["N", 0.0, 0.8333, 0.2366], ["N", 1.0, 0.3333, 0.2366], ["H", 0.3333, 1.0, 0.2585], ["H", 0.1667, 0.1667, 0.2585], ["H", 0.3333, 0.5, 0.2585], ["H", 0.5, 0.8333, 0.2585], ["H", 0.6667, 0.6667, 0.2585], ["H", 0.6667, 0.1667, 0.2585], ["H", 0.8333, 0.5, 0.2585], ["H", 0.0, 0.8333, 0.2585], ["H", 1.0, 0.3333, 0.2585], ["Sc", 0.3752, 0.8319, 0.6578], ["O", 0.3044, 0.8049, 0.6967], ["Sc", 0.5973, 0.1642, 0.9314], ["O", 0.4385, 0.4771, 0.8014], ["O", 0.1998, 0.8631, 0.6418], ["O", 0.8732, 0.092, 0.6818], ["Sc", 0.4584, 0.9859, 0.7155], ["Sc", 0.686, 0.0037, 0.7766], ["O", 0.2951, 0.9935, 0.7357], ["O", 0.5126, 0.0132, 0.9605], ["O", 0.7902, 0.9091, 0.9164], ["O", 0.1597, 0.4483, 0.8831], ["O", 0.5321, 0.0004, 0.8384], ["O", 0.7514, 0.6676, 0.799], ["O", 0.8127, 0.259, 0.864], ["Sc", 0.8481, 0.6287, 0.7633], ["O", 0.5119, 0.5552, 0.8643], ["O", 0.0334, 0.92, 0.8358], ["Sc", 0.8374, 0.5029, 0.6648], ["O", 0.997, 0.1405, 0.9055], ["O", 0.8613, 0.1814, 0.9647], ["Sc", 0.9872, 0.2994, 0.6658], ["O", 0.1359, 0.1962, 0.7988], ["O", 0.822, 0.2951, 0.9191], ["O", 0.315, 0.6807, 0.9612], ["O", 0.7984, 0.6443, 0.9591], ["O", 0.896, 0.9554, 0.7807], ["Sc", 0.314, 0.4791, 0.6647], ["Si", 0.0125, 0.1188, 0.7749], ["Sc", 0.7925, 0.0794, 0.885], ["O", 0.274, 0.9883, 0.7944], ["Sc", 0.4523, 0.126, 0.7756], ["O", 0.6429, 0.8382, 0.7534], ["O", 0.6612, 0.3265, 0.6429], ["Si", 0.8728, 0.3203, 0.9522], ["Sc", 0.1301, 0.8041, 0.7162], ["O", 0.3435, 0.6554, 0.6408], ["O", 0.5995, 0.9551, 0.685], ["Sc", 0.8377, 0.8748, 0.8254], ["O", 0.965, 0.5689, 0.913], ["O", 0.351, 0.3126, 0.6949], ["O", 0.3145, 0.1411, 0.642], ["Sc", 0.3713, 0.6102, 0.885], ["Si", 0.1747, 0.9932, 0.6537], ["O", 0.6696, 0.6218, 0.7452], ["O", 0.5063, 0.0111, 0.6381], ["O", 0.2754, 0.245, 0.8538], ["O", 0.9982, 0.6628, 0.7924], ["O", 0.2551, 0.952, 0.8638], ["O", 0.8124, 0.6457, 0.6427], ["O", 0.3276, 0.3457, 0.9161], ["Sc", 0.6652, 0.2366, 0.8328], ["O", 0.0372, 0.9831, 0.6399], ["O", 0.4764, 0.601, 0.6916], ["O", 0.7332, 0.3336, 0.9637], ["O", 0.6452, 0.4846, 0.6882], ["Sc", 0.9699, 0.4498, 0.8794], ["O", 0.9945, 0.0094, 0.9569], ["Sc", 0.648, 0.6461, 0.6654], ["O", 0.9618, 0.7947, 0.7392], ["Sc", 0.5769, 0.6611, 0.7803], ["Sc", 0.4872, 0.3016, 0.6669], ["O", 0.1632, 0.9822, 0.6884], ["O", 0.8999, 0.1776, 0.7736], ["Si", 0.9048, 0.4424, 0.7199], ["O", 0.3064, 0.7596, 0.9068], ["O", 0.5727, 0.0173, 0.903], ["Sc", 0.2354, 0.0658, 0.8305], ["O", 0.8143, 0.9969, 0.8518], ["Si", 0.9588, 0.9924, 0.9229], ["O", 0.1887, 0.7057, 0.7459], ["O", 0.4855, 0.4776, 0.6416], ["O", 0.9667, 0.5926, 0.703], ["O", 0.54, 0.0226, 0.7535], ["O", 0.1349, 0.7976, 0.9611], ["O", 0.619, 0.8105, 0.9641], ["O", 0.0311, 0.9168, 0.9062], ["O", 0.6707, 0.1773, 0.7922], ["O", 0.5098, 0.695, 0.9144], ["O", 0.798, 0.4312, 0.7465], ["Sc", 0.4016, 0.9125, 0.8762], ["O", 0.3569, 0.2016, 0.9599], ["Sc", 0.2525, 0.1393, 0.7207], ["Si", 0.6691, 0.5822, 0.8705], ["O", 0.1514, 0.3274, 0.6408], ["Sc", 0.8658, 0.5942, 0.8266], ["Sc", 0.677, 0.7179, 0.9351], ["O", 0.8313, 0.4084, 0.8143], ["Sc", 0.777, 0.5017, 0.9305], ["O", 0.1586, 0.4501, 0.6909], ["Sc", 0.5004, 0.4804, 0.7195], ["Sc", 0.2201, 0.5572, 0.727], ["Sc", 0.4581, 0.383, 0.836], ["Sc", 0.8022, 0.8357, 0.7348], ["O", 0.82, 0.1894, 0.6382], ["O", 0.5082, 0.4827, 0.9583], ["O", 0.804, 0.7169, 0.8562], ["O", 0.4203, 0.7548, 0.855], ["Sc", 0.2026, 0.7874, 0.7841], ["O", 0.6899, 0.8495, 0.6443], ["O", 0.4089, 0.2702, 0.7528], ["Si", 0.4843, 0.8437, 0.8254], ["O", 0.0145, 0.4219, 0.7402], ["O", 0.0015, 0.6231, 0.8576], ["O", 0.8322, 0.332, 0.693], ["Si", 0.7392, 0.9419, 0.6754], ["Sc", 0.476, 0.8285, 0.9381], ["Sc", 0.6608, 0.1541, 0.6645], ["O", 0.0091, 0.4666, 0.9624], ["O", 0.7027, 0.5914, 0.9043], ["Sc", 0.0425, 0.8231, 0.8718], ["O", 0.4705, 0.2228, 0.8183], ["O", 0.5087, 0.1553, 0.6905], ["Sc", 0.1807, 0.2755, 0.8875], ["O", 0.7566, 0.8238, 0.6936], ["O", 0.6643, 0.4487, 0.8529], ["O", 0.3533, 0.5065, 0.7477], ["O", 0.5573, 0.3194, 0.9227], ["O", 0.3615, 0.7805, 0.8019], ["Sc", 0.8599, 0.3378, 0.7779], ["Si", 0.4327, 0.3372, 0.939], ["Sc", 0.299, 0.3403, 0.7736], ["O", 0.9799, 0.4792, 0.6431], ["O", 0.1083, 0.1554, 0.7455], ["O", 0.617, 0.8387, 0.81], ["Sc", 0.1462, 0.6664, 0.9377]]}, "structure_after_r2scan": {"lattice_angstrom": [[9.567, 5.524, 0.0], [-9.567, 5.524, 0.0], [0.0, 0.0, 46.612]], "sites_fractional": [["Ga", 0.9973, 0.4976, 0.6037], ["Ga", 0.1673, 0.8335, 0.6017], ["Ga", 0.0026, 0.999, 0.6021], ["Ga", 0.1622, 0.3302, 0.6012], ["Ga", 0.3332, 0.6624, 0.6011], ["Ga", 0.3313, 0.1648, 0.601], ["Ga", 0.4971, 0.4961, 0.6016], ["Ga", 0.6669, 0.8388, 0.6029], ["Ga", 0.5011, 0.0039, 0.5995], ["Ga", 0.6676, 0.3307, 0.603], ["Ga", 0.8309, 0.6655, 0.6029], ["Ga", 0.8329, 0.1724, 0.5997], ["N", 0.1657, 0.6657, 0.5892], ["N", 0.3313, 0.9995, 0.5871], ["N", 0.1663, 0.1664, 0.5876], ["N", 0.3318, 0.4965, 0.5877], ["N", 0.4998, 0.8331, 0.5881], ["N", 0.5002, 0.3308, 0.5887], ["N", 0.6642, 0.6688, 0.5894], ["N", 0.8358, 0.0022, 0.5893], ["N", 0.6648, 0.1684, 0.5862], ["N", 0.8313, 0.4991, 0.5889], ["N", 0.9983, 0.8293, 0.5884], ["N", 0.0016, 0.3373, 0.5869], ["Ga", 0.1659, 0.6662, 0.5469], ["Ga", 0.3329, 0.9999, 0.5458], ["Ga", 0.1666, 0.1669, 0.5461], ["Ga", 0.333, 0.4993, 0.5461], ["Ga", 0.5003, 0.8331, 0.5463], ["Ga", 0.5005, 0.3328, 0.5466], ["Ga", 0.6666, 0.6672, 0.5469], ["Ga", 0.8338, 0.0002, 0.5467], ["Ga", 0.6664, 0.1676, 0.5454], ["Ga", 0.8332, 0.4997, 0.547], ["Ga", 0.9996, 0.8324, 0.5465], ["Ga", 0.0007, 0.3348, 0.5459], ["N", 0.0, 0.5, 0.5325], ["N", 0.1667, 0.8333, 0.5325], ["N", 0.0, 0.0, 0.5325], ["N", 0.1667, 0.3333, 0.5325], ["N", 0.3333, 0.6667, 0.5325], ["N", 0.3333, 0.1667, 0.5325], ["N", 0.5, 0.5, 0.5325], ["N", 0.6667, 0.8333, 0.5325], ["N", 0.5, 0.0, 0.5325], ["N", 0.6667, 0.3333, 0.5325], ["N", 0.8333, 0.6667, 0.5325], ["N", 0.8333, 0.1667, 0.5325], ["Ga", 0.0, 0.5, 0.4905], ["Ga", 0.1667, 0.8333, 0.4905], ["Ga", 0.0, 0.0, 0.4905], ["Ga", 0.1667, 0.3333, 0.4905], ["Ga", 0.3333, 0.6667, 0.4905], ["Ga", 0.3333, 0.1667, 0.4905], ["Ga", 0.5, 0.5, 0.4905], ["Ga", 0.6667, 0.8333, 0.4905], ["Ga", 0.5, 0.0, 0.4905], ["Ga", 0.6667, 0.3333, 0.4905], ["Ga", 0.8333, 0.6667, 0.4905], ["Ga", 0.8333, 0.1667, 0.4905], ["N", 0.1667, 0.6667, 0.4768], ["N", 0.3333, 1.0, 0.4768], ["N", 0.1667, 0.1667, 0.4768], ["N", 0.3333, 0.5, 0.4768], ["N", 0.5, 0.8333, 0.4768], ["N", 0.5, 0.3333, 0.4768], ["N", 0.6667, 0.6667, 0.4768], ["N", 0.8333, 1.0, 0.4768], ["N", 0.6667, 0.1667, 0.4768], ["N", 0.8333, 0.5, 0.4768], ["N", 0.0, 0.8333, 0.4768], ["N", 1.0, 0.3333, 0.4768], ["Ga", 0.1667, 0.6667, 0.4348], ["Ga", 0.3333, 1.0, 0.4348], ["Ga", 0.1667, 0.1667, 0.4348], ["Ga", 0.3333, 0.5, 0.4348], ["Ga", 0.5, 0.8333, 0.4348], ["Ga", 0.5, 0.3333, 0.4348], ["Ga", 0.6667, 0.6667, 0.4348], ["Ga", 0.8333, 1.0, 0.4348], ["Ga", 0.6667, 0.1667, 0.4348], ["Ga", 0.8333, 0.5, 0.4348], ["Ga", 0.0, 0.8333, 0.4348], ["Ga", 1.0, 0.3333, 0.4348], ["N", 0.0, 0.5, 0.421], ["N", 0.1667, 0.8333, 0.421], ["N", 0.0, 0.0, 0.421], ["N", 0.1667, 0.3333, 0.421], ["N", 0.3333, 0.6667, 0.421], ["N", 0.3333, 0.1667, 0.421], ["N", 0.5, 0.5, 0.421], ["N", 0.6667, 0.8333, 0.421], ["N", 0.5, 0.0, 0.421], ["N", 0.6667, 0.3333, 0.421], ["N", 0.8333, 0.6667, 0.421], ["N", 0.8333, 0.1667, 0.421], ["Ga", 0.0, 0.5, 0.3791], ["Ga", 0.1667, 0.8333, 0.3791], ["Ga", 0.0, 0.0, 0.3791], ["Ga", 0.1667, 0.3333, 0.3791], ["Ga", 0.3333, 0.6667, 0.3791], ["Ga", 0.3333, 0.1667, 0.3791], ["Ga", 0.5, 0.5, 0.3791], ["Ga", 0.6667, 0.8333, 0.3791], ["Ga", 0.5, 0.0, 0.3791], ["Ga", 0.6667, 0.3333, 0.3791], ["Ga", 0.8333, 0.6667, 0.3791], ["Ga", 0.8333, 0.1667, 0.3791], ["N", 0.1667, 0.6667, 0.3653], ["N", 0.3333, 1.0, 0.3653], ["N", 0.1667, 0.1667, 0.3653], ["N", 0.3333, 0.5, 0.3653], ["N", 0.5, 0.8333, 0.3653], ["N", 0.5, 0.3333, 0.3653], ["N", 0.6667, 0.6667, 0.3653], ["N", 0.8333, 1.0, 0.3653], ["N", 0.6667, 0.1667, 0.3653], ["N", 0.8333, 0.5, 0.3653], ["N", 0.0, 0.8333, 0.3653], ["N", 1.0, 0.3333, 0.3653], ["H", 0.3333, 1.0, 0.3434], ["H", 0.1667, 0.1667, 0.3434], ["H", 0.3333, 0.5, 0.3434], ["H", 0.5, 0.8333, 0.3434], ["H", 0.6667, 0.6667, 0.3434], ["H", 0.6667, 0.1667, 0.3434], ["H", 0.8333, 0.5, 0.3434], ["H", 0.0, 0.8333, 0.3434], ["H", 1.0, 0.3333, 0.3434], ["Ga", 0.0043, 0.5015, 0.002], ["Ga", 0.1638, 0.8318, 0.9978], ["Ga", 0.9993, 0.0014, 0.9962], ["Ga", 0.168, 0.3335, 0.0064], ["Ga", 0.3336, 0.6703, 0.9994], ["Ga", 0.3418, 0.1695, 0.9972], ["Ga", 0.5042, 0.4999, 0.9984], ["Ga", 0.6624, 0.8316, 0.0018], ["Ga", 0.5003, 0.0003, 0.0007], ["Ga", 0.6742, 0.335, 0.003], ["Ga", 0.8326, 0.6673, 0.9974], ["Ga", 0.833, 0.1608, 0.0035], ["N", 0.1673, 0.6674, 0.0144], ["N", 0.3311, 0.0006, 0.0125], ["N", 0.1712, 0.1664, 0.0118], ["N", 0.3367, 0.502, 0.0128], ["N", 0.4969, 0.8338, 0.0151], ["N", 0.5047, 0.3343, 0.0136], ["N", 0.6662, 0.6643, 0.0136], ["N", 0.8349, 0.9959, 0.0142], ["N", 0.6676, 0.1652, 0.0155], ["N", 0.8391, 0.5057, 0.0142], ["N", 0.998, 0.8357, 0.0119], ["N", 0.002, 0.3331, 0.0157], ["Ga", 0.1673, 0.6678, 0.0556], ["Ga", 0.3324, 0.9997, 0.0547], ["Ga", 0.1671, 0.1639, 0.0553], ["Ga", 0.3359, 0.5026, 0.0557], ["Ga", 0.4995, 0.8337, 0.0561], ["Ga", 0.5, 0.3334, 0.0554], ["Ga", 0.6672, 0.666, 0.0552], ["Ga", 0.834, 0.9984, 0.0557], ["Ga", 0.6658, 0.1658, 0.0566], ["Ga", 0.8344, 0.5022, 0.0558], ["Ga", 0.9993, 0.8333, 0.0541], ["Ga", 0.9994, 0.3338, 0.0572], ["N", 0.0, 0.5, 0.0694], ["N", 0.1667, 0.8333, 0.0694], ["N", 0.0, 0.0, 0.0694], ["N", 0.1667, 0.3333, 0.0694], ["N", 0.3333, 0.6667, 0.0694], ["N", 0.3333, 0.1667, 0.0694], ["N", 0.5, 0.5, 0.0694], ["N", 0.6667, 0.8333, 0.0694], ["N", 0.5, 0.0, 0.0694], ["N", 0.6667, 0.3333, 0.0694], ["N", 0.8333, 0.6667, 0.0694], ["N", 0.8333, 0.1667, 0.0694], ["Ga", 0.0, 0.5, 0.1114], ["Ga", 0.1667, 0.8333, 0.1114], ["Ga", 0.0, 0.0, 0.1114], ["Ga", 0.1667, 0.3333, 0.1114], ["Ga", 0.3333, 0.6667, 0.1114], ["Ga", 0.3333, 0.1667, 0.1114], ["Ga", 0.5, 0.5, 0.1114], ["Ga", 0.6667, 0.8333, 0.1114], ["Ga", 0.5, 0.0, 0.1114], ["Ga", 0.6667, 0.3333, 0.1114], ["Ga", 0.8333, 0.6667, 0.1114], ["Ga", 0.8333, 0.1667, 0.1114], ["N", 0.1667, 0.6667, 0.1252], ["N", 0.3333, 1.0, 0.1252], ["N", 0.1667, 0.1667, 0.1252], ["N", 0.3333, 0.5, 0.1252], ["N", 0.5, 0.8333, 0.1252], ["N", 0.5, 0.3333, 0.1252], ["N", 0.6667, 0.6667, 0.1252], ["N", 0.8333, 1.0, 0.1252], ["N", 0.6667, 0.1667, 0.1252], ["N", 0.8333, 0.5, 0.1252], ["N", 0.0, 0.8333, 0.1252], ["N", 1.0, 0.3333, 0.1252], ["Ga", 0.1667, 0.6667, 0.1672], ["Ga", 0.3333, 1.0, 0.1672], ["Ga", 0.1667, 0.1667, 0.1672], ["Ga", 0.3333, 0.5, 0.1672], ["Ga", 0.5, 0.8333, 0.1672], ["Ga", 0.5, 0.3333, 0.1672], ["Ga", 0.6667, 0.6667, 0.1672], ["Ga", 0.8333, 1.0, 0.1672], ["Ga", 0.6667, 0.1667, 0.1672], ["Ga", 0.8333, 0.5, 0.1672], ["Ga", 0.0, 0.8333, 0.1672], ["Ga", 1.0, 0.3333, 0.1672], ["N", 0.0, 0.5, 0.1809], ["N", 0.1667, 0.8333, 0.1809], ["N", 0.0, 0.0, 0.1809], ["N", 0.1667, 0.3333, 0.1809], ["N", 0.3333, 0.6667, 0.1809], ["N", 0.3333, 0.1667, 0.1809], ["N", 0.5, 0.5, 0.1809], ["N", 0.6667, 0.8333, 0.1809], ["N", 0.5, 0.0, 0.1809], ["N", 0.6667, 0.3333, 0.1809], ["N", 0.8333, 0.6667, 0.1809], ["N", 0.8333, 0.1667, 0.1809], ["Ga", 0.0, 0.5, 0.2229], ["Ga", 0.1667, 0.8333, 0.2229], ["Ga", 0.0, 0.0, 0.2229], ["Ga", 0.1667, 0.3333, 0.2229], ["Ga", 0.3333, 0.6667, 0.2229], ["Ga", 0.3333, 0.1667, 0.2229], ["Ga", 0.5, 0.5, 0.2229], ["Ga", 0.6667, 0.8333, 0.2229], ["Ga", 0.5, 0.0, 0.2229], ["Ga", 0.6667, 0.3333, 0.2229], ["Ga", 0.8333, 0.6667, 0.2229], ["Ga", 0.8333, 0.1667, 0.2229], ["N", 0.1667, 0.6667, 0.2366], ["N", 0.3333, 1.0, 0.2366], ["N", 0.1667, 0.1667, 0.2366], ["N", 0.3333, 0.5, 0.2366], ["N", 0.5, 0.8333, 0.2366], ["N", 0.5, 0.3333, 0.2366], ["N", 0.6667, 0.6667, 0.2366], ["N", 0.8333, 1.0, 0.2366], ["N", 0.6667, 0.1667, 0.2366], ["N", 0.8333, 0.5, 0.2366], ["N", 0.0, 0.8333, 0.2366], ["N", 1.0, 0.3333, 0.2366], ["H", 0.3333, 1.0, 0.2585], ["H", 0.1667, 0.1667, 0.2585], ["H", 0.3333, 0.5, 0.2585], ["H", 0.5, 0.8333, 0.2585], ["H", 0.6667, 0.6667, 0.2585], ["H", 0.6667, 0.1667, 0.2585], ["H", 0.8333, 0.5, 0.2585], ["H", 0.0, 0.8333, 0.2585], ["H", 1.0, 0.3333, 0.2585], ["Sc", 0.3769, 0.8341, 0.6591], ["O", 0.2945, 0.8013, 0.6976], ["Sc", 0.5777, 0.1699, 0.9343], ["O", 0.4364, 0.4953, 0.7996], ["O", 0.2013, 0.8693, 0.6421], ["O", 0.8309, 0.0949, 0.6788], ["Sc", 0.4487, 0.9903, 0.7169], ["Sc", 0.6765, 0.0203, 0.7742], ["O", 0.2795, 0.9905, 0.7373], ["O", 0.5122, 0.0104, 0.9617], ["O", 0.8028, 0.9377, 0.9177], ["O", 0.1831, 0.4693, 0.8806], ["O", 0.5434, 0.0296, 0.841], ["O", 0.7597, 0.6835, 0.7981], ["O", 0.8377, 0.3019, 0.8644], ["Sc", 0.8553, 0.6434, 0.7631], ["O", 0.5354, 0.5856, 0.8626], ["O", 0.0598, 0.9758, 0.8389], ["Sc", 0.8316, 0.5072, 0.6652], ["O", 0.0058, 0.1774, 0.9081], ["O", 0.8577, 0.1825, 0.965], ["Sc", 0.9873, 0.32, 0.6643], ["O", 0.0752, 0.3003, 0.7882], ["O", 0.8015, 0.2873, 0.9202], ["O", 0.3197, 0.6802, 0.9607], ["O", 0.7996, 0.6461, 0.9582], ["O", 0.9087, 0.0087, 0.7869], ["Sc", 0.3121, 0.4792, 0.6647], ["Si", 0.9915, 0.1542, 0.7695], ["Sc", 0.8003, 0.1203, 0.8886], ["O", 0.2877, 0.0414, 0.7943], ["Sc", 0.4675, 0.1731, 0.7768], ["O", 0.6399, 0.8467, 0.754], ["O", 0.6577, 0.3284, 0.6436], ["Si", 0.8619, 0.3175, 0.9524], ["Sc", 0.1201, 0.8113, 0.7152], ["O", 0.3423, 0.6586, 0.6407], ["O", 0.5726, 0.9374, 0.6857], ["Sc", 0.8582, 0.9278, 0.8282], ["O", 0.9755, 0.5692, 0.9113], ["O", 0.3474, 0.318, 0.6946], ["O", 0.3161, 0.1465, 0.6417], ["Sc", 0.3887, 0.6339, 0.8829], ["Si", 0.1769, 0.9999, 0.6537], ["O", 0.6686, 0.6306, 0.7453], ["O", 0.5119, 0.0125, 0.6384], ["O", 0.2936, 0.2759, 0.851], ["O", 0.0203, 0.7227, 0.7917], ["O", 0.269, 0.9741, 0.8669], ["O", 0.8076, 0.6479, 0.6423], ["O", 0.3244, 0.3376, 0.9165], ["Sc", 0.6993, 0.2781, 0.8322], ["O", 0.0381, 0.9887, 0.6401], ["O", 0.4749, 0.6069, 0.6909], ["O", 0.7256, 0.3346, 0.9644], ["O", 0.6415, 0.488, 0.6883], ["Sc", 0.0035, 0.4902, 0.8746], ["O", 0.0075, 0.032, 0.9578], ["Sc", 0.6422, 0.6452, 0.6649], ["O", 0.9545, 0.8101, 0.7378], ["Sc", 0.5909, 0.6831, 0.7827], ["Sc", 0.4853, 0.3026, 0.6676], ["O", 0.1679, 0.9936, 0.6883], ["O", 0.8618, 0.1635, 0.7548], ["Si", 0.9056, 0.4515, 0.7201], ["O", 0.3174, 0.7648, 0.9065], ["O", 0.5742, 0.0331, 0.9051], ["Sc", 0.2675, 0.0918, 0.8344], ["O", 0.8287, 0.0385, 0.8555], ["Si", 0.9708, 0.027, 0.9239], ["O", 0.1791, 0.7178, 0.7459], ["O", 0.483, 0.4779, 0.6412], ["O", 0.9611, 0.601, 0.7032], ["O", 0.5383, 0.0588, 0.754], ["O", 0.1381, 0.7969, 0.9601], ["O", 0.6261, 0.814, 0.964], ["O", 0.0499, 0.9625, 0.9059], ["O", 0.7131, 0.1997, 0.795], ["O", 0.528, 0.712, 0.9131], ["O", 0.809, 0.4422, 0.7481], ["Sc", 0.4137, 0.9296, 0.8771], ["O", 0.3903, 0.201, 0.9582], ["Sc", 0.2522, 0.1495, 0.7224], ["Si", 0.6935, 0.6143, 0.8688], ["O", 0.1465, 0.3312, 0.6404], ["Sc", 0.8914, 0.6318, 0.8249], ["Sc", 0.6981, 0.7414, 0.9335], ["O", 0.8629, 0.4479, 0.8113], ["Sc", 0.7846, 0.508, 0.9281], ["O", 0.1578, 0.4653, 0.6886], ["Sc", 0.4956, 0.4866, 0.7204], ["Sc", 0.2246, 0.5865, 0.7236], ["Sc", 0.4788, 0.4161, 0.834], ["Sc", 0.789, 0.8366, 0.733], ["O", 0.8229, 0.2178, 0.6362], ["O", 0.497, 0.4803, 0.9591], ["O", 0.8257, 0.7542, 0.8551], ["O", 0.421, 0.7743, 0.8524], ["Sc", 0.2207, 0.8421, 0.7796], ["O", 0.6721, 0.8452, 0.6436], ["O", 0.4049, 0.2938, 0.7521], ["Si", 0.4967, 0.8791, 0.8249], ["O", 0.0255, 0.4386, 0.7378], ["O", 0.0255, 0.6656, 0.8567], ["O", 0.8314, 0.3427, 0.693], ["Si", 0.7148, 0.9341, 0.6746], ["Sc", 0.4838, 0.8347, 0.9382], ["Sc", 0.6664, 0.1554, 0.6657], ["O", 0.0001, 0.4662, 0.9618], ["O", 0.7294, 0.6188, 0.9026], ["Sc", 0.0533, 0.8587, 0.8722], ["O", 0.5053, 0.2619, 0.8175], ["O", 0.5046, 0.1541, 0.6909], ["Sc", 0.1877, 0.2898, 0.8862], ["O", 0.752, 0.8285, 0.6919], ["O", 0.6906, 0.484, 0.8509], ["O", 0.3451, 0.5202, 0.7444], ["O", 0.5698, 0.3442, 0.9207], ["O", 0.387, 0.8436, 0.7991], ["Sc", 0.8978, 0.3533, 0.7775], ["Si", 0.4394, 0.3435, 0.9384], ["Sc", 0.281, 0.3699, 0.7722], ["O", 0.9812, 0.4923, 0.6431], ["O", 0.1154, 0.1686, 0.7479], ["O", 0.6273, 0.8652, 0.8112], ["Sc", 0.1536, 0.6661, 0.937]]}, "definitions": "The barrier for holes is the channel's valence edge less the insulator's, and that for electrons is the insulator's conduction edge less the channel's. By our own rule, the glass's valence edge passes over one filled level for every 20 anions, which in oxides usually puts it 0.2 to 0.7 eV under the highest, and with nitrogen can put it further. Its conduction edge passes over up to as many empty levels that are spread over fewer than ten atoms.", "run_times": ["r²SCAN and HSE06 on the channel's crystal (4 atoms): 11 s on 16 vCPUs (Intel Xeon).", "melt, quench and vibrations of the glass with PET-MAD, 6 runs (104 atoms): 2,207 to 3,698 s each on 4 vCPUs (AMD EPYC).", "r²SCAN relaxation of the glass in the DFT code, 6 runs (104 atoms): 106 to 353 s each on 16 vCPUs (AMD EPYC, Intel Xeon).", "levels of the glass in the DFT code, once with HSE06 and twice with dielectric-dependent PBE0, 6 runs (104 atoms): 241 to 476 s each on 16 vCPUs (AMD EPYC, Intel Xeon).", "melt and quench of the insulator on the channel with PET-MAD, 10 runs (294 atoms): 1,360 to 2,120 s each on 16 vCPUs (AMD EPYC).", "r²SCAN relaxation of the stack in the DFT code, 10 runs (384 atoms): 360 to 620 s each on 16 vCPUs (AMD EPYC)."]}